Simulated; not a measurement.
{"formula": "Ag8SnSe6", "space_group": "Pmn2_1", "property": "relaxed structure and ground state", "method": {"name": "r²SCAN+D3", "program": "dft", "in_general": "The crystal is relaxed with density functional theory in a plane-wave PAW code, using r²SCAN+D3, with spin. That is r²SCAN, a meta-GGA functional, with the D3(BJ) correction for dispersion forces. DFT starts from a learned potential's guess (PET-MAD or PET-OMat) where that lies near the starting structure, and from the starting structure too where the guess goes far. A few collinear magnetic orders are tried wherever a moment survives, and the relaxation keeps the starting symmetry unless such an order lowers it. All this is at 0 K, for perfectly ordered crystals, without zero-point energy, spin–orbit coupling or a Hubbard U. D3 adds an attraction between pairs of atoms, whose strength goes by their elements and their numbers of neighbours. It is used with Becke–Johnson damping and without its three-body term. D4 has one, but its pair terms differ too, since they depend on charges and have other fitted numbers. In the binding between layers, chains or molecules, that difference outweighed the triples in about half of 38 crystals that we compared. For some elements the pairs' strength can change abruptly with the number of neighbours, which put steps of up to 75 meV per atom in the energies of their measured crystals as we scaled the cells. Such steps turned up with Cr, Mn, Fe, Co, Ni, Ge, Mo, Tc, Ru, Pd, In, Sn, W, Re, Tl and Pb, though seldom with some of them."}, "notes": ["The dispersion term of r²SCAN+D3 can change abruptly with an atom's number of neighbours. As we scaled measured crystals' cells, this put steps of up to 6 meV per atom in the energies of some with Sn. We didn't check this crystal or its elements' references for such a step. One could make its cell and energy wrong."], "values": {"volume_Å3_per_atom": 22.53, "density_g_per_cm3": 7.15, "formation_energy_eV_per_atom": -0.193, "band_gap_eV": 0.38, "least_direct_gap_eV": 0.42, "magnetic_order": "none"}, "structure": {"cell": {"a": 7.971, "b": 7.763, "c": 10.921}, "sites": [["Ag", "2a", 0, 0.1246, 0], ["Ag", "2a", 0, 0.2186, 0.4278], ["Ag", "4b", 0.2049, 0.6653, 0.0988], ["Ag", "4b", 0.21, 0.6066, 0.8197], ["Ag", "4b", 0.1925, 0.041, 0.2216], ["Sn", "2a", 0, 0.749, 0.472], ["Se", "2a", 0, 0.3231, 0.1973], ["Se", "2a", 0, 0.494, 0.6145], ["Se", "2a", 0, 0.7959, 0.9456], ["Se", "2a", 0, 1.0057, 0.6109], ["Se", "4b", 0.2391, 0.251, 0.8438]], "relaxed_in": "r²SCAN+D3", "starting_structure": "a measured one from the Crystallography Open Database", "before_relaxation": {"space_group": "Pmn2_1", "cell": {"a": 7.917, "b": 7.822, "c": 11.045}, "sites": [["Ag", "2a", 0, 0.1106, 0], ["Ag", "2a", 0, 0.2229, 0.4368], ["Ag", "4b", 0.1839, 0.6562, 0.1106], ["Ag", "4b", 0.2044, 0.6023, 0.8099], ["Ag", "4b", 0.2058, 0.0287, 0.2284], ["Sn", "2a", 0, 0.7501, 0.4726], ["Se", "2a", 0, 0.303, 0.1999], ["Se", "2a", 0, 0.497, 0.6628], ["Se", "2a", 0, 0.784, 0.9569], ["Se", "2a", 0, 0.992, 0.6109], ["Se", "4b", 0.2387, 0.2485, 0.8506]]}}, "measured": ["The calculation began from the structure of COD 1509989 (Gulay et al., Journal of Alloys and Compounds, 2002, doi:10.1016/S0925-8388(01)01970-3)."], "notes_on_the_results": {"notes": ["Relaxed Ag₈SnSe₆: space group Pmn2_1, 30 atoms in the primitive cell, 22.53 Å³ per atom, 7.15 g/cm³", "Neighbours: Ag1 has 4 Se (1 at 2.62, 1 at 2.65 and 2 at 2.74 Å) and 2 Ag at 2.94 Å [AgSe₄, with angles of 88, 102, 107 and 139°]. Ag2 has 3 Se (1 at 2.59, 1 at 2.64 and 1 at 2.95 Å) and 6 Ag (2 at 2.93, 2 at 3.05 and 2 at 3.14 Å). Ag3 has 5 Se (3 at 2.55 to 2.79 and 2 at 3.30 to 3.48 Å) and 5 Ag at 3.08 to 3.28 Å. Ag4 has 4 Se at 2.62 to 2.93 Å and 5 Ag at 2.93 to 3.35 Å. Ag5 has 3 Se (2 at 2.69 and 1 at 2.76 Å) and 5 Ag at 2.94 to 3.21 Å. Sn has 4 Se (1 at 2.50, 2 at 2.51 and 1 at 2.52 Å) [SnSe₄ tetrahedron, angles 105 to 112°]. Se1 has 8 Ag (6 at 2.64 to 2.73 and 2 at 3.30 Å). Se2 has 1 Sn at 2.52 Å and 5 Ag (2 at 2.66, 2 at 2.93 and 1 at 2.95 Å). Se3 has 5 Ag (2 at 2.55 and 3 at 2.62 Å). Se4 has 1 Sn at 2.50 Å and 5 Ag (1 at 2.59, 2 at 2.76 and 2 at 3.48 Å). Se5 has 1 Sn at 2.51 Å and 4 Ag at 2.69 to 2.79 Å. The shortest Ag–Sn distance is 3.68 Å.", "DFT ends in this structure both from the starting structure and from a learned potential's guess.", "Formation energy: −0.193 eV per atom, from fcc Ag (space group Fm-3m), grey Sn (space group Fd-3m) and trigonal Se (space group P3_121).", "Magnetism: no moments survive from a start with parallel spins.", "Band gap (r²SCAN+D3): 0.38 eV, indirect, from a point near k = (0.19, 0.14, 0) to Γ. At their nearest, the two edges' k-points lie 0.19 Å⁻¹ apart. The least direct gap is 0.42 eV, at Γ. Here k is in the reciprocal axes of the conventional cell."]}, "run_times": {"this_calculation": ["The learned potential PET-MAD, first guess at the structure, which DFT may not use (30 atoms): 13 s on 4 vCPUs (AMD EPYC).", "r²SCAN+D3 single point, 6 runs (30 atoms): from 23 s (18 k-points, spin-polarised) to 68 s (64 k-points) on 16 vCPUs, summing to 3.7 min.", "r²SCAN+D3 single point (30 atoms, 24 k-points, light settings): 40 s on 4 vCPUs (AMD EPYC).", "r²SCAN+D3 relaxation, 2 runs (30 atoms): 47 s (24 k-points, 7 steps) and 55 s (36 k-points, 6 steps) on 16 vCPUs (AMD EPYC).", "r²SCAN+D3 single point with band energies, 2 runs (30 atoms, 36 k-points): 36 s (bands at 14 k-points) and 76 s (bands at 73 k-points) on 16 vCPUs.", "s-dftd3, D3 dispersion energies at several volumes (30 atoms): 1 s on 4 vCPUs (AMD EPYC).", "Together these used 2.0 vCPU-hours."]}}